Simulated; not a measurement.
{"material": "amorphous Sc₀.₉Zr₀.₁O₁.₅₅ on 4H-SiC", "family": "amorphous insulators on GaN and silicon carbide", "design": {"channel": "4H-SiC", "host": "Sc", "guest": "Zr", "share": 0.1, "nitrogen": 0}, "what": "one periodic stack of amorphous Sc₀.₉Zr₀.₁O₁.₅₅ and 4H-SiC(0001), with two interfaces", "formula": "Sc36Zr4C120H24O74Si120", "method": "Quenched from the melt with the learned potential PET-MAD, and partly relaxed in r²SCAN with the channel's inner planes held. The barriers use this stack's line-up, HSE06 edges for the channel, and dielectric-dependent PBE0 edges for the vibrating glass. The channel is two mirrored halves, whose backs are capped with hydrogen and face each other across a gap.", "check_against_measurements": {"summary": "Barriers for holes were compared with 18 photoemission values from three groups, mostly of simple oxides on GaN. A change of insulator within one group's values was 0.63 eV off, against 1.03 eV for predicting no change, but among the metal oxides alone it was hardly better than predicting no change. Barriers for electrons failed the same check (1.6 eV off, no better than no change), and oxynitrides, the interface's own dipole and the other properties are unchecked.", "properties": {"barrier for holes": {"bar": "missed, with an error in a change of 0.63 eV, where 0.5 was allowed and predicting no change gives 1.03", "least_change_taken_as_resolved": "0.65 eV"}}, "failed": {"barrier for electrons": "an error in a change of 1.63 eV, against a bar of 0.50 and 1.60 for predicting no change"}}, "known_limit": "Against 12 measured cases on GaN and SiC, ten of this method's conduction edges were within about 0.8 eV, as often high as low. MgO's was about 3 eV too low, and that of an oxide of Al and Ti 1.5 eV too high. So a change in the barrier for electrons between insulators was no better than predicting none.", "caveats": ["By our own rule, a cell is partly crystallised if its cations' strongest Bragg peak is over half a perfect crystal's. Glassy ones have 0.15 to 0.4 of it, and some lie between.", "The hybrid's gaps of these glasses can miss those of real films by about 2 eV either way. Silica's is 9.9 eV against a measured 8.9 (Afanas'ev and Stesmans, 2000), and MgO's barriers on GaN are 2.3 eV for holes and 0.1 for electrons, against a measured 1.2 and 2.8 (Supardan and colleagues, 2019)."], "quench_ps": 13.8, "partly_crystallised": false, "strongest_bragg_peak_of_the_cations": 0.481, "barriers_ev": {"electrons": 0.753, "holes": 1.934}, "r2scan_gap_at_one_k_point_ev": 2.638, "largest_force_left_ev_angstrom": 0.076, "structure_from_learned_potential": {"lattice_angstrom": [[9.228, 5.328, 0.0], [-9.228, 5.328, 0.0], [0.0, 0.0, 43.648]], "sites_fractional": [["Si", 0.9902, 0.4958, 0.6249], ["Si", 0.1624, 0.8261, 0.6295], ["Si", 0.997, 0.9966, 0.6286], ["Si", 0.1617, 0.3311, 0.6261], ["Si", 0.3326, 0.6659, 0.629], ["Si", 0.3289, 0.1644, 0.6278], ["Si", 0.4958, 0.4978, 0.628], ["Si", 0.6659, 0.8334, 0.6294], ["Si", 0.4969, 0.9977, 0.629], ["Si", 0.6594, 0.3296, 0.628], ["Si", 0.8294, 0.6633, 0.6277], ["Si", 0.8291, 0.1639, 0.6278], ["C", 0.1643, 0.6627, 0.6138], ["C", 0.3291, 0.9959, 0.6148], ["C", 0.163, 0.1642, 0.6135], ["C", 0.3309, 0.4992, 0.6138], ["C", 0.4991, 0.8327, 0.6144], ["C", 0.4951, 0.3316, 0.6132], ["C", 0.6634, 0.6658, 0.6145], ["C", 0.8306, 0.9981, 0.6139], ["C", 0.6625, 0.1643, 0.614], ["C", 0.8245, 0.497, 0.6123], ["C", 0.998, 0.8293, 0.6142], ["C", 0.9949, 0.33, 0.6127], ["Si", 0.1668, 0.6665, 0.5703], ["Si", 0.3324, 0.999, 0.5708], ["Si", 0.166, 0.166, 0.5702], ["Si", 0.3332, 0.5002, 0.5702], ["Si", 0.5002, 0.8335, 0.5707], ["Si", 0.4992, 0.3332, 0.5701], ["Si", 0.6662, 0.6668, 0.5705], ["Si", 0.8325, 0.9995, 0.5705], ["Si", 0.6658, 0.1661, 0.5704], ["Si", 0.8313, 0.4996, 0.5696], ["Si", 0.9999, 0.8326, 0.5706], ["Si", 0.9989, 0.3323, 0.5697], ["C", 0.1667, 0.5, 0.5559], ["C", 0.3333, 0.8333, 0.5559], ["C", 0.1667, 1.0, 0.5559], ["C", 0.3333, 0.3333, 0.5559], ["C", 0.5, 0.6667, 0.5559], ["C", 0.5, 0.1667, 0.5559], ["C", 0.6667, 0.5, 0.5559], ["C", 0.8333, 0.8333, 0.5559], ["C", 0.6667, 1.0, 0.5559], ["C", 0.8333, 0.3333, 0.5559], ["C", 0.0, 0.6667, 0.5559], ["C", 0.0, 0.1667, 0.5559], ["Si", 0.1667, 0.5, 0.5125], ["Si", 0.3333, 0.8333, 0.5125], ["Si", 0.1667, 1.0, 0.5125], ["Si", 0.3333, 0.3333, 0.5125], ["Si", 0.5, 0.6667, 0.5125], ["Si", 0.5, 0.1667, 0.5125], ["Si", 0.6667, 0.5, 0.5125], ["Si", 0.8333, 0.8333, 0.5125], ["Si", 0.6667, 1.0, 0.5125], ["Si", 0.8333, 0.3333, 0.5125], ["Si", 0.0, 0.6667, 0.5125], ["Si", 0.0, 0.1667, 0.5125], ["C", 0.1667, 0.6667, 0.498], ["C", 0.3333, 0.0, 0.498], ["C", 0.1667, 0.1667, 0.498], ["C", 0.3333, 0.5, 0.498], ["C", 0.5, 0.8333, 0.498], ["C", 0.5, 0.3333, 0.498], ["C", 0.6667, 0.6667, 0.498], ["C", 0.8333, 0.0, 0.498], ["C", 0.6667, 0.1667, 0.498], ["C", 0.8333, 0.5, 0.498], ["C", 0.0, 0.8333, 0.498], ["C", 0.0, 0.3333, 0.498], ["Si", 0.1667, 0.6667, 0.4548], ["Si", 0.3333, 0.0, 0.4548], ["Si", 0.1667, 0.1667, 0.4548], ["Si", 0.3333, 0.5, 0.4548], ["Si", 0.5, 0.8333, 0.4548], ["Si", 0.5, 0.3333, 0.4548], ["Si", 0.6667, 0.6667, 0.4548], ["Si", 0.8333, 0.0, 0.4548], ["Si", 0.6667, 0.1667, 0.4548], ["Si", 0.8333, 0.5, 0.4548], ["Si", 0.0, 0.8333, 0.4548], ["Si", 0.0, 0.3333, 0.4548], ["C", 1.0, 0.5, 0.4405], ["C", 0.1667, 0.8333, 0.4405], ["C", 0.0, 0.0, 0.4405], ["C", 0.1667, 0.3333, 0.4405], ["C", 0.3333, 0.6667, 0.4405], ["C", 0.3333, 0.1667, 0.4405], ["C", 0.5, 0.5, 0.4405], ["C", 0.6667, 0.8333, 0.4405], ["C", 0.5, 1.0, 0.4405], ["C", 0.6667, 0.3333, 0.4405], ["C", 0.8333, 0.6667, 0.4405], ["C", 0.8333, 0.1667, 0.4405], ["Si", 1.0, 0.5, 0.3971], ["Si", 0.1667, 0.8333, 0.3971], ["Si", 0.0, 0.0, 0.3971], ["Si", 0.1667, 0.3333, 0.3971], ["Si", 0.3333, 0.6667, 0.3971], ["Si", 0.3333, 0.1667, 0.3971], ["Si", 0.5, 0.5, 0.3971], ["Si", 0.6667, 0.8333, 0.3971], ["Si", 0.5, 1.0, 0.3971], ["Si", 0.6667, 0.3333, 0.3971], ["Si", 0.8333, 0.6667, 0.3971], ["Si", 0.8333, 0.1667, 0.3971], ["C", 0.1667, 0.6667, 0.3827], ["C", 0.3333, 0.0, 0.3827], ["C", 0.1667, 0.1667, 0.3827], ["C", 0.3333, 0.5, 0.3827], ["C", 0.5, 0.8333, 0.3827], ["C", 0.5, 0.3333, 0.3827], ["C", 0.6667, 0.6667, 0.3827], ["C", 0.8333, 0.0, 0.3827], ["C", 0.6667, 0.1667, 0.3827], ["C", 0.8333, 0.5, 0.3827], ["C", 0.0, 0.8333, 0.3827], ["C", 0.0, 0.3333, 0.3827], ["H", 0.1667, 0.6667, 0.3581], ["H", 0.3333, 0.0, 0.3581], ["H", 0.1667, 0.1667, 0.3581], ["H", 0.3333, 0.5, 0.3581], ["H", 0.5, 0.8333, 0.3581], ["H", 0.5, 0.3333, 0.3581], ["H", 0.6667, 0.6667, 0.3581], ["H", 0.8333, 0.0, 0.3581], ["H", 0.6667, 0.1667, 0.3581], ["H", 0.8333, 0.5, 0.3581], ["H", 0.0, 0.8333, 0.3581], ["H", 0.0, 0.3333, 0.3581], ["Si", 0.0027, 0.5031, 0.9989], ["Si", 0.1693, 0.8362, 0.9992], ["Si", 0.0015, 0.0042, 0.9998], ["Si", 0.1713, 0.3393, 0.9984], ["Si", 0.3378, 0.6703, 0.9978], ["Si", 0.3337, 0.1698, 0.0008], ["Si", 0.5082, 0.5081, 0.9999], ["Si", 0.6712, 0.8399, 0.9999], ["Si", 0.5056, 0.006, 0.9991], ["Si", 0.6686, 0.3372, 0.9999], ["Si", 0.8395, 0.6713, 0.0007], ["Si", 0.8386, 0.1731, 0.9996], ["C", 0.1702, 0.6695, 0.013], ["C", 0.3364, 0.0026, 0.0138], ["C", 0.1682, 0.1718, 0.0141], ["C", 0.3379, 0.5046, 0.0133], ["C", 0.502, 0.8367, 0.0135], ["C", 0.5018, 0.3374, 0.0143], ["C", 0.673, 0.6733, 0.0145], ["C", 0.836, 0.0055, 0.0144], ["C", 0.6706, 0.1709, 0.014], ["C", 0.8365, 0.5027, 0.0141], ["C", 0.0047, 0.838, 0.0144], ["C", 0.0048, 0.3383, 0.0137], ["Si", 0.1674, 0.6671, 0.057], ["Si", 0.3337, 0.0001, 0.0574], ["Si", 0.1668, 0.1679, 0.0575], ["Si", 0.3339, 0.5008, 0.0571], ["Si", 0.5, 0.8337, 0.0572], ["Si", 0.5002, 0.3341, 0.0576], ["Si", 0.6677, 0.6679, 0.0577], ["Si", 0.8337, 0.001, 0.0576], ["Si", 0.6673, 0.1672, 0.0574], ["Si", 0.834, 0.5002, 0.0575], ["Si", 0.001, 0.8342, 0.0576], ["Si", 0.0009, 0.3342, 0.0573], ["C", 0.1667, 0.5, 0.072], ["C", 0.3333, 0.8333, 0.072], ["C", 0.1667, 1.0, 0.072], ["C", 0.3333, 0.3333, 0.072], ["C", 0.5, 0.6667, 0.072], ["C", 0.5, 0.1667, 0.072], ["C", 0.6667, 0.5, 0.072], ["C", 0.8333, 0.8333, 0.072], ["C", 0.6667, 1.0, 0.072], ["C", 0.8333, 0.3333, 0.072], ["C", 0.0, 0.6667, 0.072], ["C", 0.0, 0.1667, 0.072], ["Si", 0.1667, 0.5, 0.1154], ["Si", 0.3333, 0.8333, 0.1154], ["Si", 0.1667, 1.0, 0.1154], ["Si", 0.3333, 0.3333, 0.1154], ["Si", 0.5, 0.6667, 0.1154], ["Si", 0.5, 0.1667, 0.1154], ["Si", 0.6667, 0.5, 0.1154], ["Si", 0.8333, 0.8333, 0.1154], ["Si", 0.6667, 1.0, 0.1154], ["Si", 0.8333, 0.3333, 0.1154], ["Si", 0.0, 0.6667, 0.1154], ["Si", 0.0, 0.1667, 0.1154], ["C", 0.1667, 0.6667, 0.1298], ["C", 0.3333, 0.0, 0.1298], ["C", 0.1667, 0.1667, 0.1298], ["C", 0.3333, 0.5, 0.1298], ["C", 0.5, 0.8333, 0.1298], ["C", 0.5, 0.3333, 0.1298], ["C", 0.6667, 0.6667, 0.1298], ["C", 0.8333, 0.0, 0.1298], ["C", 0.6667, 0.1667, 0.1298], ["C", 0.8333, 0.5, 0.1298], ["C", 0.0, 0.8333, 0.1298], ["C", 0.0, 0.3333, 0.1298], ["Si", 0.1667, 0.6667, 0.1731], ["Si", 0.3333, 0.0, 0.1731], ["Si", 0.1667, 0.1667, 0.1731], ["Si", 0.3333, 0.5, 0.1731], ["Si", 0.5, 0.8333, 0.1731], ["Si", 0.5, 0.3333, 0.1731], ["Si", 0.6667, 0.6667, 0.1731], ["Si", 0.8333, 0.0, 0.1731], ["Si", 0.6667, 0.1667, 0.1731], ["Si", 0.8333, 0.5, 0.1731], ["Si", 0.0, 0.8333, 0.1731], ["Si", 0.0, 0.3333, 0.1731], ["C", 1.0, 0.5, 0.1874], ["C", 0.1667, 0.8333, 0.1874], ["C", 0.0, 0.0, 0.1874], ["C", 0.1667, 0.3333, 0.1874], ["C", 0.3333, 0.6667, 0.1874], ["C", 0.3333, 0.1667, 0.1874], ["C", 0.5, 0.5, 0.1874], ["C", 0.6667, 0.8333, 0.1874], ["C", 0.5, 1.0, 0.1874], ["C", 0.6667, 0.3333, 0.1874], ["C", 0.8333, 0.6667, 0.1874], ["C", 0.8333, 0.1667, 0.1874], ["Si", 1.0, 0.5, 0.2307], ["Si", 0.1667, 0.8333, 0.2307], ["Si", 0.0, 0.0, 0.2307], ["Si", 0.1667, 0.3333, 0.2307], ["Si", 0.3333, 0.6667, 0.2307], ["Si", 0.3333, 0.1667, 0.2307], ["Si", 0.5, 0.5, 0.2307], ["Si", 0.6667, 0.8333, 0.2307], ["Si", 0.5, 1.0, 0.2307], ["Si", 0.6667, 0.3333, 0.2307], ["Si", 0.8333, 0.6667, 0.2307], ["Si", 0.8333, 0.1667, 0.2307], ["C", 0.1667, 0.6667, 0.2452], ["C", 0.3333, 0.0, 0.2452], ["C", 0.1667, 0.1667, 0.2452], ["C", 0.3333, 0.5, 0.2452], ["C", 0.5, 0.8333, 0.2452], ["C", 0.5, 0.3333, 0.2452], ["C", 0.6667, 0.6667, 0.2452], ["C", 0.8333, 0.0, 0.2452], ["C", 0.6667, 0.1667, 0.2452], ["C", 0.8333, 0.5, 0.2452], ["C", 0.0, 0.8333, 0.2452], ["C", 0.0, 0.3333, 0.2452], ["H", 0.1667, 0.6667, 0.2697], ["H", 0.3333, 0.0, 0.2697], ["H", 0.1667, 0.1667, 0.2697], ["H", 0.3333, 0.5, 0.2697], ["H", 0.5, 0.8333, 0.2697], ["H", 0.5, 0.3333, 0.2697], ["H", 0.6667, 0.6667, 0.2697], ["H", 0.8333, 0.0, 0.2697], ["H", 0.6667, 0.1667, 0.2697], ["H", 0.8333, 0.5, 0.2697], ["H", 0.0, 0.8333, 0.2697], ["H", 0.0, 0.3333, 0.2697], ["Sc", 0.9382, 0.0342, 0.8777], ["O", 0.8255, 0.6562, 0.6661], ["O", 0.7784, 0.9598, 0.8443], ["O", 0.1589, 0.8011, 0.6671], ["O", 0.5328, 0.6381, 0.9055], ["Sc", 0.7818, 0.3215, 0.7548], ["Sc", 0.7085, 0.7053, 0.9335], ["O", 0.8476, 0.6726, 0.9631], ["O", 0.5836, 0.6403, 0.846], ["O", 0.1166, 0.5664, 0.7061], ["O", 0.8765, 0.177, 0.8996], ["O", 0.014, 0.8304, 0.9096], ["Sc", 0.4619, 0.9783, 0.7587], ["O", 0.9585, 0.4645, 0.9022], ["O", 0.8799, 0.1085, 0.7913], ["Zr", 0.4996, 0.2356, 0.9317], ["Sc", 0.1497, 0.5099, 0.7488], ["O", 0.1507, 0.2297, 0.8366], ["O", 0.626, 0.2182, 0.9005], ["O", 0.6321, 0.1428, 0.7231], ["O", 0.4864, 0.87, 0.8469], ["O", 0.1724, 0.346, 0.7722], ["Zr", 0.9629, 0.6336, 0.9276], ["Zr", 0.9998, 0.1397, 0.7517], ["O", 0.0736, 0.0178, 0.7793], ["Sc", 0.2952, 0.3117, 0.6928], ["O", 0.5093, 0.5295, 0.7757], ["O", 0.8064, 0.4787, 0.7217], ["O", 0.2093, 0.4362, 0.8974], ["O", 0.3496, 0.6777, 0.6665], ["O", 0.7657, 0.5755, 0.9074], ["Sc", 0.1485, 0.01, 0.9348], ["Sc", 0.8028, 0.3143, 0.8723], ["Sc", 0.0002, 0.3517, 0.6872], ["O", 0.8398, 0.999, 0.7218], ["Sc", 0.2355, 0.0912, 0.8158], ["O", 0.9582, 0.3, 0.7315], ["Sc", 0.7292, 0.6263, 0.7647], ["O", 0.6787, 0.8491, 0.9622], ["O", 0.8301, 0.1687, 0.6658], ["Sc", 0.7131, 0.0171, 0.9316], ["O", 0.4361, 0.3602, 0.9095], ["Sc", 0.919, 0.5486, 0.8136], ["O", 0.3431, 0.0259, 0.9116], ["O", 0.7484, 0.4552, 0.8463], ["Sc", 0.139, 0.556, 0.8715], ["O", 0.5243, 0.5272, 0.9625], ["O", 0.6246, 0.1533, 0.7829], ["Sc", 0.8614, 0.8505, 0.6966], ["Sc", 0.9698, 0.6286, 0.6953], ["Sc", 0.1123, 0.8516, 0.7602], ["O", 0.5133, 0.0108, 0.9612], ["Sc", 0.3668, 0.5058, 0.933], ["O", 0.4965, 0.837, 0.7176], ["Sc", 0.896, 0.9204, 0.8093], ["O", 0.1785, 0.1892, 0.7265], ["O", 0.1862, 0.7217, 0.9019], ["O", 0.6576, 0.3348, 0.9627], ["O", 0.3315, 0.1713, 0.6653], ["O", 0.5284, 0.9119, 0.9055], ["Sc", 0.3587, 0.3447, 0.7578], ["O", 0.4487, 0.3133, 0.8499], ["Sc", 0.1321, 0.8599, 0.8709], ["Sc", 0.6019, 0.8042, 0.874], ["Sc", 0.6719, 0.0285, 0.8135], ["O", 0.6714, 0.8365, 0.6678], ["Sc", 0.1015, 0.3653, 0.8137], ["O", 0.3293, 0.4908, 0.7204], ["Zr", 0.2943, 0.7887, 0.702], ["O", 0.9909, 0.986, 0.6652], ["O", 0.8467, 0.1819, 0.9616], ["O", 0.6404, 0.3233, 0.6654], ["Sc", 0.6808, 0.0155, 0.6978], ["O", 0.9406, 0.7201, 0.7869], ["O", 0.0002, 0.5017, 0.9609], ["O", 0.4979, 0.9992, 0.6672], ["O", 0.1541, 0.3323, 0.6639], ["O", 0.6465, 0.1646, 0.8424], ["O", 0.3934, 0.2321, 0.7895], ["O", 0.1693, 0.8343, 0.9608], ["O", 0.4957, 0.8538, 0.7893], ["Sc", 0.2735, 0.2957, 0.8751], ["O", 0.9578, 0.4803, 0.6615], ["Sc", 0.4867, 0.0366, 0.8743], ["O", 0.3424, 0.672, 0.9595], ["Sc", 0.5804, 0.2936, 0.8152], ["O", 0.7771, 0.8912, 0.9052], ["O", 0.1046, 0.6972, 0.8415], ["Sc", 0.6504, 0.4787, 0.6953], ["O", 0.1356, 0.1229, 0.8984], ["O", 0.0268, 0.936, 0.8451], ["O", 0.4914, 0.4981, 0.6663], ["O", 0.475, 0.3247, 0.7177], ["O", 0.3129, 0.9894, 0.8467], ["Sc", 0.6068, 0.4968, 0.8728], ["Sc", 0.3474, 0.8458, 0.9336], ["O", 0.9882, 0.4542, 0.7815], ["Sc", 0.0074, 0.3354, 0.9314], ["O", 0.7255, 0.4418, 0.7842], ["Sc", 0.508, 0.6661, 0.8057], ["O", 0.9892, 0.7961, 0.721], ["O", 0.3268, 0.1624, 0.9631], ["O", 0.0031, 0.0056, 0.9628], ["O", 0.3318, 0.9804, 0.7215], ["O", 0.2873, 0.9411, 0.7886], ["O", 0.9787, 0.4016, 0.8435], ["O", 0.6738, 0.6601, 0.7181], ["Sc", 0.4957, 0.6581, 0.6991], ["O", 0.1759, 0.3534, 0.9603], ["Sc", 0.3121, 0.8054, 0.819], ["Sc", 0.4751, 0.15, 0.696], ["O", 0.2749, 0.5797, 0.8223], ["O", 0.2313, 0.7338, 0.7489], ["O", 0.7184, 0.7808, 0.7884]]}, "structure_after_r2scan": {"lattice_angstrom": [[9.228, 5.328, 0.0], [-9.228, 5.328, 0.0], [0.0, 0.0, 43.648]], "sites_fractional": [["Si", 0.9913, 0.4952, 0.6251], ["Si", 0.163, 0.8255, 0.6297], ["Si", 0.9977, 0.996, 0.6287], ["Si", 0.1625, 0.3307, 0.6263], ["Si", 0.3333, 0.6651, 0.629], ["Si", 0.3296, 0.1635, 0.6279], ["Si", 0.4963, 0.4968, 0.628], ["Si", 0.6665, 0.8326, 0.6294], ["Si", 0.4975, 0.9968, 0.6289], ["Si", 0.6602, 0.3287, 0.628], ["Si", 0.8303, 0.6627, 0.6277], ["Si", 0.83, 0.1635, 0.6279], ["C", 0.1648, 0.6621, 0.6139], ["C", 0.3296, 0.9952, 0.6149], ["C", 0.1636, 0.1637, 0.6136], ["C", 0.3313, 0.4985, 0.6138], ["C", 0.4995, 0.8319, 0.6144], ["C", 0.4959, 0.3309, 0.6133], ["C", 0.6641, 0.665, 0.6145], ["C", 0.8313, 0.9976, 0.614], ["C", 0.6633, 0.1636, 0.614], ["C", 0.8257, 0.4965, 0.6125], ["C", 0.9987, 0.8291, 0.6143], ["C", 0.9958, 0.3297, 0.6128], ["Si", 0.1669, 0.6663, 0.5704], ["Si", 0.3324, 0.9988, 0.5709], ["Si", 0.1661, 0.1659, 0.5703], ["Si", 0.3332, 0.5, 0.5703], ["Si", 0.5003, 0.8333, 0.5707], ["Si", 0.4993, 0.3331, 0.5702], ["Si", 0.6663, 0.6665, 0.5706], ["Si", 0.8327, 0.9994, 0.5706], ["Si", 0.6659, 0.1659, 0.5705], ["Si", 0.8314, 0.4994, 0.5697], ["Si", 0.0001, 0.8324, 0.5707], ["Si", 0.9991, 0.3322, 0.5697], ["C", 0.1667, 0.5, 0.5559], ["C", 0.3333, 0.8333, 0.5559], ["C", 0.1667, 1.0, 0.5559], ["C", 0.3333, 0.3333, 0.5559], ["C", 0.5, 0.6667, 0.5559], ["C", 0.5, 0.1667, 0.5559], ["C", 0.6667, 0.5, 0.5559], ["C", 0.8333, 0.8333, 0.5559], ["C", 0.6667, 1.0, 0.5559], ["C", 0.8333, 0.3333, 0.5559], ["C", 0.0, 0.6667, 0.5559], ["C", 0.0, 0.1667, 0.5559], ["Si", 0.1667, 0.5, 0.5125], ["Si", 0.3333, 0.8333, 0.5125], ["Si", 0.1667, 1.0, 0.5125], ["Si", 0.3333, 0.3333, 0.5125], ["Si", 0.5, 0.6667, 0.5125], ["Si", 0.5, 0.1667, 0.5125], ["Si", 0.6667, 0.5, 0.5125], ["Si", 0.8333, 0.8333, 0.5125], ["Si", 0.6667, 1.0, 0.5125], ["Si", 0.8333, 0.3333, 0.5125], ["Si", 0.0, 0.6667, 0.5125], ["Si", 0.0, 0.1667, 0.5125], ["C", 0.1667, 0.6667, 0.498], ["C", 0.3333, 0.0, 0.498], ["C", 0.1667, 0.1667, 0.498], ["C", 0.3333, 0.5, 0.498], ["C", 0.5, 0.8333, 0.498], ["C", 0.5, 0.3333, 0.498], ["C", 0.6667, 0.6667, 0.498], ["C", 0.8333, 0.0, 0.498], ["C", 0.6667, 0.1667, 0.498], ["C", 0.8333, 0.5, 0.498], ["C", 0.0, 0.8333, 0.498], ["C", 0.0, 0.3333, 0.498], ["Si", 0.1667, 0.6667, 0.4548], ["Si", 0.3333, 0.0, 0.4548], ["Si", 0.1667, 0.1667, 0.4548], ["Si", 0.3333, 0.5, 0.4548], ["Si", 0.5, 0.8333, 0.4548], ["Si", 0.5, 0.3333, 0.4548], ["Si", 0.6667, 0.6667, 0.4548], ["Si", 0.8333, 0.0, 0.4548], ["Si", 0.6667, 0.1667, 0.4548], ["Si", 0.8333, 0.5, 0.4548], ["Si", 0.0, 0.8333, 0.4548], ["Si", 0.0, 0.3333, 0.4548], ["C", 1.0, 0.5, 0.4405], ["C", 0.1667, 0.8333, 0.4405], ["C", 0.0, 0.0, 0.4405], ["C", 0.1667, 0.3333, 0.4405], ["C", 0.3333, 0.6667, 0.4405], ["C", 0.3333, 0.1667, 0.4405], ["C", 0.5, 0.5, 0.4405], ["C", 0.6667, 0.8333, 0.4405], ["C", 0.5, 1.0, 0.4405], ["C", 0.6667, 0.3333, 0.4405], ["C", 0.8333, 0.6667, 0.4405], ["C", 0.8333, 0.1667, 0.4405], ["Si", 1.0, 0.5, 0.3971], ["Si", 0.1667, 0.8333, 0.3971], ["Si", 0.0, 0.0, 0.3971], ["Si", 0.1667, 0.3333, 0.3971], ["Si", 0.3333, 0.6667, 0.3971], ["Si", 0.3333, 0.1667, 0.3971], ["Si", 0.5, 0.5, 0.3971], ["Si", 0.6667, 0.8333, 0.3971], ["Si", 0.5, 1.0, 0.3971], ["Si", 0.6667, 0.3333, 0.3971], ["Si", 0.8333, 0.6667, 0.3971], ["Si", 0.8333, 0.1667, 0.3971], ["C", 0.1667, 0.6667, 0.3827], ["C", 0.3333, 0.0, 0.3827], ["C", 0.1667, 0.1667, 0.3827], ["C", 0.3333, 0.5, 0.3827], ["C", 0.5, 0.8333, 0.3827], ["C", 0.5, 0.3333, 0.3827], ["C", 0.6667, 0.6667, 0.3827], ["C", 0.8333, 0.0, 0.3827], ["C", 0.6667, 0.1667, 0.3827], ["C", 0.8333, 0.5, 0.3827], ["C", 0.0, 0.8333, 0.3827], ["C", 0.0, 0.3333, 0.3827], ["H", 0.1667, 0.6667, 0.3581], ["H", 0.3333, 0.0, 0.3581], ["H", 0.1667, 0.1667, 0.3581], ["H", 0.3333, 0.5, 0.3581], ["H", 0.5, 0.8333, 0.3581], ["H", 0.5, 0.3333, 0.3581], ["H", 0.6667, 0.6667, 0.3581], ["H", 0.8333, 0.0, 0.3581], ["H", 0.6667, 0.1667, 0.3581], ["H", 0.8333, 0.5, 0.3581], ["H", 0.0, 0.8333, 0.3581], ["H", 0.0, 0.3333, 0.3581], ["Si", 0.0014, 0.5012, 0.9992], ["Si", 0.1685, 0.8346, 0.9995], ["Si", 0.0011, 0.0024, 0.9999], ["Si", 0.1698, 0.3369, 0.9989], ["Si", 0.3368, 0.6684, 0.9982], ["Si", 0.3331, 0.1681, 0.0008], ["Si", 0.5068, 0.5058, 0.0003], ["Si", 0.6704, 0.8379, 0.0003], ["Si", 0.5047, 0.0043, 0.9994], ["Si", 0.6674, 0.3353, 0.0001], ["Si", 0.8385, 0.6696, 0.0008], ["Si", 0.8371, 0.1707, 1.0], ["C", 0.1692, 0.6678, 0.0132], ["C", 0.3358, 0.0015, 0.0139], ["C", 0.1678, 0.1701, 0.0141], ["C", 0.3368, 0.5029, 0.0135], ["C", 0.5015, 0.8354, 0.0136], ["C", 0.501, 0.3357, 0.0143], ["C", 0.672, 0.6714, 0.0145], ["C", 0.8356, 0.0037, 0.0145], ["C", 0.6699, 0.1695, 0.0141], ["C", 0.8354, 0.5011, 0.0142], ["C", 0.0038, 0.8363, 0.0145], ["C", 0.0034, 0.3365, 0.0138], ["Si", 0.1671, 0.6667, 0.0571], ["Si", 0.3336, 0.9998, 0.0574], ["Si", 0.1667, 0.1675, 0.0575], ["Si", 0.3337, 0.5004, 0.0572], ["Si", 0.4999, 0.8334, 0.0572], ["Si", 0.4999, 0.3336, 0.0576], ["Si", 0.6676, 0.6676, 0.0577], ["Si", 0.8337, 0.0006, 0.0576], ["Si", 0.6671, 0.1668, 0.0575], ["Si", 0.8337, 0.4999, 0.0575], ["Si", 0.0008, 0.8339, 0.0576], ["Si", 0.0006, 0.3338, 0.0573], ["C", 0.1667, 0.5, 0.072], ["C", 0.3333, 0.8333, 0.072], ["C", 0.1667, 1.0, 0.072], ["C", 0.3333, 0.3333, 0.072], ["C", 0.5, 0.6667, 0.072], ["C", 0.5, 0.1667, 0.072], ["C", 0.6667, 0.5, 0.072], ["C", 0.8333, 0.8333, 0.072], ["C", 0.6667, 1.0, 0.072], ["C", 0.8333, 0.3333, 0.072], ["C", 0.0, 0.6667, 0.072], ["C", 0.0, 0.1667, 0.072], ["Si", 0.1667, 0.5, 0.1154], ["Si", 0.3333, 0.8333, 0.1154], ["Si", 0.1667, 1.0, 0.1154], ["Si", 0.3333, 0.3333, 0.1154], ["Si", 0.5, 0.6667, 0.1154], ["Si", 0.5, 0.1667, 0.1154], ["Si", 0.6667, 0.5, 0.1154], ["Si", 0.8333, 0.8333, 0.1154], ["Si", 0.6667, 1.0, 0.1154], ["Si", 0.8333, 0.3333, 0.1154], ["Si", 0.0, 0.6667, 0.1154], ["Si", 0.0, 0.1667, 0.1154], ["C", 0.1667, 0.6667, 0.1298], ["C", 0.3333, 0.0, 0.1298], ["C", 0.1667, 0.1667, 0.1298], ["C", 0.3333, 0.5, 0.1298], ["C", 0.5, 0.8333, 0.1298], ["C", 0.5, 0.3333, 0.1298], ["C", 0.6667, 0.6667, 0.1298], ["C", 0.8333, 0.0, 0.1298], ["C", 0.6667, 0.1667, 0.1298], ["C", 0.8333, 0.5, 0.1298], ["C", 0.0, 0.8333, 0.1298], ["C", 0.0, 0.3333, 0.1298], ["Si", 0.1667, 0.6667, 0.1731], ["Si", 0.3333, 0.0, 0.1731], ["Si", 0.1667, 0.1667, 0.1731], ["Si", 0.3333, 0.5, 0.1731], ["Si", 0.5, 0.8333, 0.1731], ["Si", 0.5, 0.3333, 0.1731], ["Si", 0.6667, 0.6667, 0.1731], ["Si", 0.8333, 0.0, 0.1731], ["Si", 0.6667, 0.1667, 0.1731], ["Si", 0.8333, 0.5, 0.1731], ["Si", 0.0, 0.8333, 0.1731], ["Si", 0.0, 0.3333, 0.1731], ["C", 1.0, 0.5, 0.1874], ["C", 0.1667, 0.8333, 0.1874], ["C", 0.0, 0.0, 0.1874], ["C", 0.1667, 0.3333, 0.1874], ["C", 0.3333, 0.6667, 0.1874], ["C", 0.3333, 0.1667, 0.1874], ["C", 0.5, 0.5, 0.1874], ["C", 0.6667, 0.8333, 0.1874], ["C", 0.5, 1.0, 0.1874], ["C", 0.6667, 0.3333, 0.1874], ["C", 0.8333, 0.6667, 0.1874], ["C", 0.8333, 0.1667, 0.1874], ["Si", 1.0, 0.5, 0.2307], ["Si", 0.1667, 0.8333, 0.2307], ["Si", 0.0, 0.0, 0.2307], ["Si", 0.1667, 0.3333, 0.2307], ["Si", 0.3333, 0.6667, 0.2307], ["Si", 0.3333, 0.1667, 0.2307], ["Si", 0.5, 0.5, 0.2307], ["Si", 0.6667, 0.8333, 0.2307], ["Si", 0.5, 1.0, 0.2307], ["Si", 0.6667, 0.3333, 0.2307], ["Si", 0.8333, 0.6667, 0.2307], ["Si", 0.8333, 0.1667, 0.2307], ["C", 0.1667, 0.6667, 0.2452], ["C", 0.3333, 0.0, 0.2452], ["C", 0.1667, 0.1667, 0.2452], ["C", 0.3333, 0.5, 0.2452], ["C", 0.5, 0.8333, 0.2452], ["C", 0.5, 0.3333, 0.2452], ["C", 0.6667, 0.6667, 0.2452], ["C", 0.8333, 0.0, 0.2452], ["C", 0.6667, 0.1667, 0.2452], ["C", 0.8333, 0.5, 0.2452], ["C", 0.0, 0.8333, 0.2452], ["C", 0.0, 0.3333, 0.2452], ["H", 0.1667, 0.6667, 0.2697], ["H", 0.3333, 0.0, 0.2697], ["H", 0.1667, 0.1667, 0.2697], ["H", 0.3333, 0.5, 0.2697], ["H", 0.5, 0.8333, 0.2697], ["H", 0.5, 0.3333, 0.2697], ["H", 0.6667, 0.6667, 0.2697], ["H", 0.8333, 0.0, 0.2697], ["H", 0.6667, 0.1667, 0.2697], ["H", 0.8333, 0.5, 0.2697], ["H", 0.0, 0.8333, 0.2697], ["H", 0.0, 0.3333, 0.2697], ["Sc", 0.9353, 0.0217, 0.8788], ["O", 0.827, 0.6551, 0.6662], ["O", 0.7786, 0.9504, 0.8447], ["O", 0.1599, 0.8003, 0.6674], ["O", 0.525, 0.635, 0.9067], ["Sc", 0.7869, 0.3186, 0.7541], ["Sc", 0.7003, 0.6959, 0.9341], ["O", 0.8459, 0.6701, 0.9631], ["O", 0.5797, 0.6278, 0.8466], ["O", 0.1165, 0.5654, 0.7071], ["O", 0.8753, 0.1684, 0.9002], ["O", 0.0141, 0.8267, 0.9092], ["Sc", 0.4665, 0.9721, 0.7584], ["O", 0.9545, 0.4569, 0.9025], ["O", 0.8845, 0.1005, 0.7916], ["Zr", 0.5002, 0.2294, 0.9319], ["Sc", 0.1579, 0.5083, 0.749], ["O", 0.1626, 0.2301, 0.8359], ["O", 0.6271, 0.2143, 0.9002], ["O", 0.6364, 0.1421, 0.7227], ["O", 0.4816, 0.8587, 0.8477], ["O", 0.1764, 0.3392, 0.7717], ["Zr", 0.9596, 0.6293, 0.928], ["Zr", 0.0042, 0.1362, 0.7516], ["O", 0.08, 0.0153, 0.7796], ["Sc", 0.2966, 0.3087, 0.6924], ["O", 0.5183, 0.5232, 0.775], ["O", 0.8075, 0.4776, 0.722], ["O", 0.2069, 0.4286, 0.8979], ["O", 0.3494, 0.6749, 0.6667], ["O", 0.7628, 0.571, 0.9076], ["Sc", 0.1485, 0.0052, 0.9351], ["Sc", 0.8048, 0.303, 0.8721], ["Sc", 0.0016, 0.3507, 0.6874], ["O", 0.8417, 0.9962, 0.7219], ["Sc", 0.2436, 0.0902, 0.8161], ["O", 0.9618, 0.2968, 0.7316], ["Sc", 0.7381, 0.6216, 0.7639], ["O", 0.6772, 0.8448, 0.9626], ["O", 0.8321, 0.1684, 0.6659], ["Sc", 0.7111, 0.0098, 0.9321], ["O", 0.4382, 0.3558, 0.9094], ["Sc", 0.9254, 0.5436, 0.8134], ["O", 0.3418, 0.0196, 0.9115], ["O", 0.7528, 0.4466, 0.8462], ["Sc", 0.1336, 0.5474, 0.8737], ["O", 0.5213, 0.5233, 0.9629], ["O", 0.6321, 0.1499, 0.7827], ["Sc", 0.8633, 0.8486, 0.6964], ["Sc", 0.9721, 0.6281, 0.6951], ["Sc", 0.1189, 0.8525, 0.7601], ["O", 0.511, 0.0085, 0.9614], ["Sc", 0.3624, 0.4991, 0.9337], ["O", 0.4997, 0.8359, 0.7175], ["Sc", 0.9021, 0.917, 0.8096], ["O", 0.1812, 0.1848, 0.726], ["O", 0.182, 0.7139, 0.9031], ["O", 0.6555, 0.3316, 0.9629], ["O", 0.3331, 0.1695, 0.6654], ["O", 0.5279, 0.9078, 0.9058], ["Sc", 0.364, 0.3393, 0.7574], ["O", 0.452, 0.2979, 0.8502], ["Sc", 0.1333, 0.8529, 0.8708], ["Sc", 0.5985, 0.7948, 0.8742], ["Sc", 0.6788, 0.0237, 0.8128], ["O", 0.6723, 0.8348, 0.6678], ["Sc", 0.111, 0.365, 0.8133], ["O", 0.3312, 0.489, 0.7207], ["Zr", 0.2966, 0.7866, 0.7018], ["O", 0.9927, 0.9861, 0.6654], ["O", 0.8439, 0.1765, 0.9619], ["O", 0.643, 0.3222, 0.6655], ["Sc", 0.6842, 0.0136, 0.6974], ["O", 0.9502, 0.716, 0.7869], ["O", 0.9974, 0.4977, 0.9611], ["O", 0.499, 0.997, 0.6672], ["O", 0.1558, 0.3328, 0.6642], ["O", 0.6495, 0.1549, 0.8424], ["O", 0.4007, 0.2279, 0.7892], ["O", 0.1692, 0.8326, 0.9611], ["O", 0.5054, 0.8517, 0.7894], ["Sc", 0.2754, 0.2895, 0.8756], ["O", 0.9608, 0.4798, 0.6618], ["Sc", 0.4864, 0.0313, 0.8741], ["O", 0.3408, 0.6689, 0.96], ["Sc", 0.5872, 0.2865, 0.8147], ["O", 0.7731, 0.8815, 0.9057], ["O", 0.1095, 0.6889, 0.842], ["Sc", 0.6521, 0.4771, 0.6948], ["O", 0.1349, 0.1189, 0.8988], ["O", 0.0293, 0.9317, 0.8457], ["O", 0.4923, 0.4963, 0.6664], ["O", 0.4773, 0.3223, 0.7174], ["O", 0.3133, 0.9827, 0.8467], ["Sc", 0.6096, 0.4847, 0.8721], ["Sc", 0.3465, 0.8413, 0.934], ["O", 0.9946, 0.4494, 0.7817], ["Sc", 0.0032, 0.3284, 0.9323], ["O", 0.7333, 0.4379, 0.7844], ["Sc", 0.5142, 0.6592, 0.8049], ["O", 0.9895, 0.7927, 0.7216], ["O", 0.3269, 0.1607, 0.9629], ["O", 0.004, 0.003, 0.9629], ["O", 0.3351, 0.978, 0.7217], ["O", 0.2946, 0.9373, 0.7886], ["O", 0.9844, 0.3946, 0.8439], ["O", 0.6759, 0.6583, 0.7179], ["Sc", 0.498, 0.6562, 0.6989], ["O", 0.1725, 0.3496, 0.9608], ["Sc", 0.3155, 0.7968, 0.8183], ["Sc", 0.4777, 0.1475, 0.6956], ["O", 0.2832, 0.5776, 0.8175], ["O", 0.2413, 0.7332, 0.7492], ["O", 0.7263, 0.7725, 0.7889]]}, "definitions": "The barrier for holes is the channel's valence edge less the insulator's, and that for electrons is the insulator's conduction edge less the channel's. By our own rule, the glass's valence edge passes over one filled level for every 20 anions, which in oxides usually puts it 0.2 to 0.7 eV under the highest, and with nitrogen can put it further. Its conduction edge passes over up to as many empty levels that are spread over fewer than ten atoms.", "run_times": ["r²SCAN and HSE06 on the channel's crystal (8 atoms): 8 s on 16 vCPUs (Intel Xeon).", "melt, quench and vibrations of the glass with PET-MAD, 6 runs (102 atoms): 2,577 to 2,705 s each on 4 vCPUs (AMD EPYC).", "r²SCAN relaxation of the glass in the DFT code, 6 runs (102 atoms): 102 to 229 s each on 16 vCPUs (AMD EPYC, Intel Xeon).", "levels of the glass in the DFT code, once with HSE06 and twice with dielectric-dependent PBE0, 6 runs (102 atoms): 208 to 728 s each on 16 vCPUs (AMD EPYC, Intel Xeon).", "melt and quench of the insulator on the channel with PET-MAD, 10 runs (282 atoms): 1,263 to 1,778 s each on 16 vCPUs (AMD EPYC).", "r²SCAN relaxation of the stack in the DFT code, 10 runs (378 atoms): 177 to 737 s each on 16 vCPUs (AMD EPYC, Intel Xeon)."]}